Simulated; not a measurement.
{"material": "amorphous TiO₂", "defect": "interstitial Na", "method": "These results are calculated by density functional theory, in the hybrid HSE06 unless a key names another functional. The film is modelled by 6 periodic cells, with no surface, which were chosen from 8 for a low energy and a wide gap. First the learned potential PET-MAD-S 1.6 quenched them from the melt at about 50 K/ps, with springs to keep hot anions from pairing. r²SCAN then aged each by keeping whichever of over 100 local disturbances lowered it, and r²SCAN+rVV10 relaxed it to zero stress. Plain r²SCAN then relaxed its atoms once more. Each site is a random hollow of a cell. The film only relaxes about the defect, and isn't melted or annealed with it, so an impurity that was there during growth may be bonded otherwise. The search can move the defect by a bond or more, and to another place at each charge. Our plane-wave PAW DFT code relaxed each charge at fixed volume and spin, first in r²SCAN (500 eV) from distorted starts and from the neighbouring charges' structures, and then in HSE06 (450 eV) from the best of those, at Γ. Spin–orbit coupling and zero-point motion are left out. Charged cells have Kumagai and Oba's correction, and vertical levels that of Gake et al., both in our own code, with the film's dielectric constants from perturbation theory in r²SCAN, at Γ in one to three of its cells.", "known_error": "In our tests, mostly on vacancies, H and main-group guests in oxides and nitrides, a site's thermodynamic level in HSE06 moved by 0.05 eV in VASP at the same structures (root mean square), by 0.2 in a cell four times as large, and by 0.2 with 60% more starts, which moved a mean of six sites by 0.1. Most hardly moved, and a few by 1 eV or more. Those starts moved HSE06's vertical levels by 0.4 eV, and formation energies in both HSE06 and r²SCAN by 0.2, apart from two sites in Si₃N₄. Where we compared them, HSE06's gaps of such cells lay from about 1.5 eV under measured ones (SiO₂ and AlN) to about 1 over (Nb₂O₅), so whether a level near an edge is in a real film's gap isn't settled.", "check_against_measurements": "In HSE06, eleven vertical levels in amorphous oxides were 0.9 eV from measured absorption, photoemission and detrapping energies (root mean square), which misses our bar of 0.6, though an absorption also has the attraction that these leave out. The error in a change was 1.2 eV, against 2.1 for predicting none. HSE06's thermodynamic levels in two silicate glasses failed against redox potentials in melts: under 80% of pairs were in order, and changes were worse than predicting none. A melt compensates each charge and these cells don't, and the errors follow the defect's charge, by about 1 eV for each unit.", "definitions": "A level is the Fermi level at which two relaxed charges are equal in energy, whatever barrier lies between them. A vertical level keeps the atoms of its first charge, and has no attraction between electron and hole. Each method's edges are its own highest filled and lowest empty levels of the same cell with nothing added. They can be tail states, and they and the film's own traps can lie on the miscoordinated atoms that a fast quench leaves. U is the level at which a charge gains an electron less that at which it loses one. It is given only at sites where every carrier is on or beside the defect, and the spin on the Na changes in both steps with no bond between anions made or broken, so its mean needn't be the difference of the mean levels. A carrier counts as spread if under about half of it lies in a sphere of 15 atoms' volume. So small a cell can't hold a shallow, hydrogen-like state. A state with no unpaired electron is spin-restricted. Each method has its own state of each charge, which is the lowest that it found, except that one with a spread carrier has to be 0.7 eV lower to count, and one with a carrier trapped elsewhere 0.5 eV. Charges that weren't tried can be lower, as the film itself can trap further carriers. A bond is any contact within 0.45 Å of the covalent radii's sum that no third atom bridges at over 80°. Formation energies have the Fermi level at the method's own valence edge, and exchange atoms with bcc Na. They leave out what the glass itself gained, where undoing the defect shows a gain. If the Na held all the change, its formal valence would be the charge. An atom's spin or share is that in its Voronoi cell.", "charges_tried": ["+1", "0"], "site": "5 of 6", "place_angstrom": [2.41, 10.07, 7.86], "the_host_cells_atoms_by_number_of_bonds_in_r2scan": {"O": {"2": 16, "3": 49, "4": 7}, "Ti": {"5": 12, "6": 21, "7": 3}}, "structure_before_relaxing_made_from_the_r2scan_host": {"lattice_angstrom": [[10.598, 0.088, -0.123], [0.089, 10.547, -0.091], [-0.128, -0.089, 11.126]], "positions_angstrom": {"O1": [3.13, 9.48, 5.54], "O2": [3.75, 8.34, 9.42], "O3": [0.63, 1.91, 8.08], "O4": [7.34, 2.26, 3.4], "O5": [7.53, 2.37, 9.15], "O6": [6.27, 10.16, 5.37], "O7": [8.81, 9.53, 0.02], "O8": [8.12, 7.13, 4.63], "O9": [8.92, 0.26, 5.01], "O10": [9.63, 1.46, 10.42], "O11": [5.44, 4.07, 9.72], "O12": [1.95, 5.38, 2.14], "O13": [6.67, 7.08, 6.96], "O14": [5.39, 8.2, 3.67], "O15": [3.64, 4.04, 0.66], "O16": [0.79, 0.66, 3.8], "O17": [9.02, 5.43, 6.49], "O18": [6.1, 1.52, 6.97], "O19": [10.34, 7.64, 5.94], "O20": [7.91, 5.31, 10.35], "O21": [2.17, 3.1, 3.22], "O22": [5.11, 6.12, 11.08], "O23": [2.23, 6.89, 5.01], "O24": [5.13, 3.42, 3.04], "O25": [3.52, 4.98, 4.67], "O26": [7.21, 5.79, 2.03], "O27": [8.35, 9.03, 6.47], "O28": [0.64, 10.0, 6.58], "O29": [6.01, 10.56, 2.42], "O30": [3.5, 0.93, 7.66], "O31": [9.66, 4.08, 8.82], "O32": [0.9, 4.98, 6.38], "O33": [2.56, 6.31, 10.87], "O34": [4.18, 6.16, 2.51], "O35": [1.37, 2.35, 0.89], "O36": [4.38, 1.67, 1.07], "O37": [5.25, 1.43, 9.38], "O38": [9.12, 7.21, 8.45], "O39": [0.69, 5.95, 9.11], "O40": [3.6, 5.98, 8.48], "O41": [7.16, 1.04, 0.64], "O42": [3.0, 0.09, 2.86], "O43": [9.89, 7.13, 0.0], "O44": [0.43, 8.78, 4.14], "O45": [6.05, 5.76, 4.3], "O46": [0.76, 10.27, 1.14], "O47": [2.78, 3.23, 9.5], "O48": [1.81, 7.35, 7.38], "O49": [5.58, 9.85, 10.35], "O50": [8.08, 4.43, 4.51], "O51": [7.53, 10.13, 8.44], "O52": [6.28, 7.63, 9.26], "O53": [3.29, 3.84, 7.0], "O54": [4.33, 6.8, 6.23], "O55": [10.52, 4.6, 0.42], "O56": [8.95, 1.49, 7.19], "O57": [2.75, 0.55, 10.2], "O58": [6.61, 8.27, 1.22], "O59": [4.0, 8.55, 0.94], "O60": [9.91, 2.73, 2.27], "O61": [2.97, 8.24, 3.13], "O62": [1.12, 8.0, 1.58], "O63": [0.93, 8.61, 9.83], "O64": [8.27, 8.79, 3.0], "O65": [1.73, 1.91, 5.9], "O66": [6.5, 4.29, 7.0], "O67": [9.08, 0.44, 2.24], "O68": [4.9, 9.3, 7.54], "O69": [9.97, 2.68, 5.0], "O70": [6.81, 3.5, 1.24], "O71": [4.1, 1.34, 4.84], "O72": [-0.13, 4.94, 3.57], "Ti73": [7.53, 0.26, 6.55], "Ti74": [-0.62, 4.42, 5.19], "Ti75": [2.81, 5.58, 6.51], "Ti76": [0.62, 4.04, 2.14], "Ti77": [2.39, 1.54, 4.17], "Ti78": [2.83, 2.16, 11.14], "Ti79": [10.36, 1.41, 0.96], "Ti80": [6.63, 4.93, 0.08], "Ti81": [4.56, 0.14, 6.1], "Ti82": [7.0, 7.32, 3.13], "Ti83": [5.91, 1.85, 1.92], "Ti84": [4.88, 7.5, 7.9], "Ti85": [9.0, 1.65, 3.63], "Ti86": [9.2, 8.66, 4.8], "Ti87": [9.77, 5.48, 10.18], "Ti88": [9.52, 2.36, 8.8], "Ti89": [4.16, 10.36, 9.14], "Ti90": [2.43, 2.4, 7.66], "Ti91": [1.58, 8.54, 5.8], "Ti92": [3.72, 4.79, 10.17], "Ti93": [6.8, 0.66, 9.95], "Ti94": [6.84, 4.29, 3.14], "Ti95": [7.78, 9.87, 1.47], "Ti96": [1.46, 9.57, 2.8], "Ti97": [2.67, 6.98, 1.54], "Ti98": [10.57, 8.75, 0.02], "Ti99": [10.46, 6.39, 7.28], "Ti100": [7.19, 5.58, 5.88], "Ti101": [4.5, 9.42, 2.48], "Ti102": [0.01, 1.09, 6.36], "Ti103": [2.07, 7.3, 9.3], "Ti104": [7.72, 8.19, 8.07], "Ti105": [3.97, 6.92, 4.31], "Ti106": [6.11, 2.94, 8.19], "Ti107": [3.55, 4.41, 2.94], "Ti108": [5.35, 7.99, 10.91], "Na109": [2.41, 10.07, 7.86]}}, "gap_in_hse06_ev": 4.22, "gap_in_r2scan_ev": 2.98, "levels": [{"charges": "+1/0", "above_valence_edge_in_hse06_ev": 3.57, "below_conduction_edge_in_hse06_ev": 0.64, "above_valence_edge_in_r2scan_ev": 2.85, "notes_on_hse06": ["Here a carrier lies mainly on the film's atoms beyond the defect's first neighbours at charge 0, in a trap that the film has anyway or that the defect made."]}], "states_in_hse06": [{"charge": "+1", "unpaired_electrons": 0, "lowest_of_the_charges_tried_at_fermi_levels": "below 3.57 eV", "formation_energy_in_r2scan_ev": -4.61, "correction_included_in_hse06_ev": 0.19, "bonds_of_the_added_Na": "O at 2.15, O at 2.28, O at 2.31, O at 2.38, O at 2.51 Å", "unpaired_electrons_tried_in_either_method": [0], "starts": {"HSE06": 1, "r²SCAN": 7}, "largest_force_ev_per_angstrom": 0.033, "relaxed_positions_of_atoms_that_moved_over_0.15_angstrom": {"O10": [9.82, 1.35, 10.33], "O18": [6.33, 1.7, 6.96], "O63": [0.93, 8.51, 9.94], "Ti81": [4.4, 0.02, 6.08], "Ti98": [10.55, 8.62, 0.14], "Na109": [0.91, 10.43, 8.98]}}, {"charge": "0", "unpaired_electrons": 1, "carriers": "some trapped elsewhere in the film", "lowest_of_the_charges_tried_at_fermi_levels": "above 3.57 eV", "formation_energy_in_r2scan_ev": -1.76, "bonds_of_the_added_Na": "O at 2.16, O at 2.29, O at 2.30, O at 2.38, O at 2.52 Å", "atoms_with_most_spin": [{"atom": "Ti75", "spin": 0.8, "from_the_added_atom_angstrom": 5.7, "bonds": "O at 1.96, O at 2.03, O at 2.05, O at 2.11, O at 2.14, O at 2.24, O at 2.25 Å"}], "unpaired_electrons_tried_in_either_method": [1], "starts": {"HSE06": 2, "r²SCAN": 14}, "largest_force_ev_per_angstrom": 0.032, "relaxed_positions_of_atoms_that_moved_over_0.15_angstrom": {"O10": [9.8, 1.35, 10.32], "O18": [6.34, 1.7, 6.95], "O63": [0.94, 8.52, 9.96], "Ti81": [4.38, 0.01, 6.08], "Ti98": [10.56, 8.63, 0.15], "Na109": [0.91, 10.44, 8.98]}}]}